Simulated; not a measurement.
{"step": "Al(CH3)2(Cp)* → Al(CH3)(Cp)* + CH3*", "abbreviations": {"Cp": "cyclopentadienyl, C5H5"}, "face": "θ-CuAl₂(101)", "about": "Part of a network of reactions for the thermal atomic layer deposition of CuAl2 on itself. The slab was cut from the crystal at rev-vdW-DF2's lattice (a = 6.044, c = 4.870 Å), and is 6.3 Å thick, with its lowest 42% of atoms held and Al and Cu outermost. In rev-vdW-DF2 its surface energy is 20% above that of the lowest face that was tried, (001), at chemical potentials midway between those of the film's equilibria with its two neighbouring solids. In rev-vdW-DF2's tests of this slab with Cl, CO and an adatom, a finer k-mesh than the energies' moved an energy of adsorption by up to 0.03 eV (2.5%), a wider cell (where the site was the same) by 0.01 eV (1.1%), and more held layers by 0.11 eV (10.4%), where the percentages are of those energies' mean size. By rev-vdW-DF2's static energies this ending would take up more Al even at the film's Al-poor limit, so a lone fragment here binds to a face that would probably be partly covered. The film is taken to be this form of the crystal, though it may grow in another, or be amorphous.", "method": "Plane-wave PAW DFT in our DFT code. rev-vdW-DF2 made the structures and vibrations, from starts that learned potentials proposed, and r²SCAN+rVV10, optB88-vdW and RPBE are single points on those structures. optB88-vdW is close kin to rev-vdW-DF2, so their agreement shows little, and RPBE has no dispersion, so it binds large fragments too weakly. A star marks what is adsorbed. Each fragment is alone in its cell on a clean face, where a film that grows is crowded and rough. Energies are electronic, with no zero-point energy unless they say so. The slab is Al48Cu24, with its lowest 30 atoms held, in a cell of 1.41 nm² by 25 Å, with a dipole correction. Its k-mesh is 2×2 shifted for structures and 3×3 shifted for energies, which are extrapolated from a Gaussian smearing of 0.2 eV. Each energy had a search for lower electronic states. rev-vdW-DF2's also tested for a magnet, and the other methods have spin only where it found one. Wavenumbers are with the slab held still, so by the reduced mass the stretch of a bond to one of its atoms is too low, by up to about half where that atom is much the lighter. Reactants and products are each at their lowest found, and apart, from runs that aren't among those timed here. Free molecules and solids were relaxed in rev-vdW-DF2 too, in cells and meshes of their own, and each method has one cutoff for them and the slab. Atoms count as bonded within 1.22 times the sum of their covalent radii plus 0.1 Å, and hollows of different stacking aren't told apart.", "search": "The learned potential PET-MAD began 18 scans and 40 guesses with the bonds half made, and refined the lowest, which it also tried at 24 other places. Another learned potential climbed from 32 copies of the lowest tops. DFT tried 2 of the lowest paths, and a lower one may exist. Moves between sites and conformers are taken to be faster than the step. One calculator jumped between all these structures, which is the likely cause of any warning on its trajectory's energy.", "known_errors": ["Against 15 barriers of small molecules on Ru, Rh, Ir and NiAl, derived from measurements (three are those of functionals that match molecular beams, one of them RPBE), the mean absolute error was 0.41 eV (46% of the mean size) in rev-vdW-DF2, 0.50 (55%) in r²SCAN+rVV10, 0.35 (39%) in optB88-vdW and 0.16 (18%) in RPBE. On average rev-vdW-DF2 put the 7 from the gas 0.56 eV (77%) too low, the 5 splittings on the surface 0.29 eV (31%) too low and the 3 recombinations 0.28 eV (22%) too high. In rev-vdW-DF2, 29 differences between them of over 0.2 eV (0.87 on average) were 58% off, and 86% had the right sign. So rev-vdW-DF2 missed our pass mark (0.2 eV and 25%, with differences under 50% off and 85% right in sign). RPBE met it. Trends between faces are barely tested. No measured case had a halogen, a precursor or a large ligand, or was on Mo or a silicide.", "In all 26 whole reactions that were checked against tabulated enthalpies (of metal halides, carbonyls and RuO₄), all four methods put the way from the gaseous precursor to the film too far uphill, by a mean 1.6 to 1.9 eV a molecule (47% to 57% of the mean size). Their spread doesn't show this error, and how it's shared among the steps is unknown.", "A random 162 steps were searched again on PET-MAD alone, about three times as hard and from another seed. In rev-vdW-DF2 its top was over 0.1 eV lower (about 14% of a typical barrier) in 24, and that much higher in 11. Only 10 of the lower ones were converged saddles that lead to the products, and those were at most 0.5 eV lower.", "As a test of the program alone, VASP made r²SCAN+rVV10 single points on the same structures for 1099 steps of smaller fragments without spin. Its barriers differed from our DFT code's by a mean 0.004 eV (0.6% of their mean size), and by at most 0.03."], "outcome": "The top is a saddle that was converged on DFT's forces, with a negative curvature along its mode. DFT relaxations from its two sides gave the structures before and after it. Those could stop at 0.05 eV/Å, so either may be a shelf and no true minimum.", "top_above_the_reactants_eV": {"rev-vdW-DF2": 0.19, "r²SCAN+rVV10": 0.13, "optB88-vdW": 0.25, "RPBE": 0.29, "range": "0.16 eV, 74% of their mean size (0.12 eV without RPBE)"}, "top_above_the_free_molecule_eV": {"rev-vdW-DF2": -1.04, "r²SCAN+rVV10": -1.32, "optB88-vdW": -1.06, "RPBE": 0.25, "range": "1.57 eV, 171% of their mean size (0.28 eV without RPBE)", "signs": "differ, but only by RPBE's"}, "reaction_energy_eV": {"rev-vdW-DF2": -0.08, "r²SCAN+rVV10": -0.24, "optB88-vdW": -0.01, "RPBE": -0.09, "range": "0.23 eV, 219% of their mean size (0.23 eV without RPBE)", "signs": "too near zero to tell"}, "rates": {"about": "By transition-state theory, at kT/h over the highest in free energy of the top and the two sides, with no tunnelling, diffusion or count of equivalent paths. Where two fragments meet, a constant is per site, and is to be multiplied by both coverages. The adsorbate's atoms vibrate harmonically on a rigid slab, with imaginary modes and those under 50 cm⁻¹ raised to that, which understates the entropy of what is loosely bound.", "°C": [200, 300, 400], "forward": {"rev-vdW-DF2_zero_point_change_to_the_top_eV": -0.01, "rev-vdW-DF2_prefactor_over_the_top_at_300_°C_per_s": "2.2e+12", "log10_rate_constant_per_s": {"rev-vdW-DF2": [10.4, 10.8, 11.0], "r²SCAN+rVV10": [11.1, 11.3, 11.5], "optB88-vdW": [9.8, 10.3, 10.6], "RPBE": [9.4, 9.9, 10.3], "range": [1.7, 1.4, 1.2], "range_without_RPBE": [1.3, 1.0, 0.9]}}, "backward": {"rev-vdW-DF2_zero_point_change_to_the_top_eV": 0.0, "rev-vdW-DF2_prefactor_over_the_top_at_300_°C_per_s": "5.6e+11", "log10_rate_constant_per_s": {"rev-vdW-DF2": [8.9, 9.4, 9.7], "r²SCAN+rVV10": [7.9, 8.6, 9.0], "optB88-vdW": [9.0, 9.5, 9.8], "RPBE": [7.8, 8.5, 9.0], "range": [1.2, 1.0, 0.8], "range_without_RPBE": [1.1, 0.9, 0.8]}}, "from_the_gas": {"about": "Of an ideal gas that is trapped at every collision, and then either leaves or takes this step, on 15 sites a nm².", "collisions_per_site_and_s_at_10_Pa": [7300.0, 6600.0, 6100.0], "log10_chance_per_collision": {"rev-vdW-DF2": [0.0, 0.0, 0.0], "r²SCAN+rVV10": [0.0, 0.0, 0.0], "optB88-vdW": [0.0, 0.0, 0.0], "RPBE": [-8.6, -8.0, -7.5], "range": [8.6, 8.0, 7.5], "range_without_RPBE": [0.0, 0.0, 0.0]}}}, "in_rev-vdW-DF2": {"apart": {"Al(CH3)2(Cp)*": "Al to 1 Al and 1 Cu; C to 1 Al (×2)", "Al(CH3)(Cp)*": "Al to 1 Al and 1 Cu; C to 1 Al", "CH3*": "C to 1 Al"}, "along_the_path": {"before": {"eV_against_the_top_on_the_structures_mesh": -0.02, "parting_Al1–C2_Å": 2.28, "bonded": "Al to 1 Al and 1 Cu; C to 1 Al (×2)"}, "top": {"eV_against_the_top_on_the_structures_mesh": 0.0, "parting_Al1–C2_Å": 2.72, "bonded": "Al to 1 Al and 1 Cu; C to 1 Al (×2)"}, "after": {"eV_against_the_top_on_the_structures_mesh": -0.05, "parting_Al1–C2_Å": 3.38, "bonded": "Al to 2 Al and 1 Cu; C to 1 Al (×3)"}}, "at_the_top": {"bonds_to_the_slab_Å": {"Al1–Cu(s)": [2.31], "Al1–Al(s)": [2.93], "C2–Al(s)": [2.04], "C12–Al(s)": [2.36]}, "own_bonds_Å": {"Al1–C6": 1.97, "C10–C12": 1.45, "C12–C14": 1.41, "Al1–C16": 2.2, "C14–C16": 1.43, "C10–C18": 1.39, "C16–C18": 1.44}, "bader_charge_e": -0.31, "bader_charges_e": {"Al1": 1.93, "C2": -0.73, "C6": -0.72, "C10": -0.13, "C12": -0.32, "C14": -0.12, "C16": -0.4, "C18": -0.05}, "work_function_eV": {"clean": 4.6, "with_it": 4.04}, "d_band_centre_of_the_bonded_atoms_when_clean_eV": -3.3, "largest_move_of_a_slab_atom_Å": 0.17, "wavenumbers_cm-1": "58i 44 62 71 76 97 104 125 135 149 155 174 182 237 324 418 547 572 583 606 614 637 645 720 760 769 814 823 850 876 981 1005 1040 1055 1106 1174 1177 1235 1342 1348 1363 1387 1390 1396 1402 1438 2871 2917 2924 2992 2995 3009 3066 3072 3084 3125 3128", "structure_Å": "Al1 0.00 0.00 1.81; C2 -0.19 2.70 2.01; H3 -1.10 2.97 2.56; H4 0.41 3.62 1.87; H5 0.44 2.08 2.68; C6 -1.66 -0.24 2.85; H7 -1.59 0.21 3.85; H8 -1.89 -1.31 2.97; H9 -2.52 0.22 2.33; C10 3.50 -0.87 2.18; H11 4.49 -0.80 1.72; C12 2.69 -2.06 2.26; H13 3.04 -3.08 2.08; C14 1.52 -1.74 3.00; H15 0.75 -2.44 3.31; C16 1.58 -0.34 3.31; H17 0.98 0.14 4.09; C18 2.82 0.17 2.80; H19 3.16 1.20 2.88; Cu(s) 0.58 0.05 -0.43; Al(s) -0.67 2.26 0.07; Al(s) 2.25 -1.64 -0.02"}}, "notes": ["No barrier was sought between the gas and its adsorbed state."], "run_times": ["a search for a fragment's poses with the learned potential PET-MAD (91 atoms): 977 s on 16 vCPUs (AMD EPYC).", "a search for a step's saddles with the learned potential PET-MAD (91 atoms): 927 s on 16 vCPUs (AMD EPYC).", "rev-vdW-DF2 search for a saddle and its ends in our DFT code, with the learned potential PET-MAD choosing the steps, 2 runs (91 atoms): 287 to 681 s each on 16 vCPUs (AMD EPYC, Intel Xeon).", "rev-vdW-DF2 relaxation of a slab in our DFT code (72 atoms): 53 s on 16 vCPUs (Intel Xeon).", "rev-vdW-DF2 single point on a slab in our DFT code, with a search for lower electronic states, 3 runs (72 to 91 atoms): 18 to 295 s each on 16 vCPUs (AMD EPYC, Intel Xeon).", "r²SCAN+rVV10 single point on a slab in our DFT code, with a search for lower electronic states, 2 runs (72 to 91 atoms): 322 to 495 s each on 16 vCPUs (Intel Xeon).", "optB88-vdW single point on a slab in our DFT code, with a search for lower electronic states, 2 runs (72 to 91 atoms): 32 to 64 s each on 16 vCPUs (AMD EPYC, Intel Xeon).", "RPBE single point on a slab in our DFT code, with a search for lower electronic states, 2 runs (72 to 91 atoms): 27 to 45 s each on 16 vCPUs (AMD EPYC).", "searches for saddles and their ends with a learned potential, and not DFT (91 atoms): 17 s on one shared H100.", "rev-vdW-DF2 force constants of an adsorbate by finite differences in our DFT code, 4 runs (91 atoms): 416 to 644 s each on 16 vCPUs (AMD EPYC, Intel Xeon)."]}